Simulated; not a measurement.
{"material": "Pbam Ru₅Si₃(110) on P-6m2 WC(10-11)", "family": "joints between two conductors", "design": {"substrate": "WC", "film": "Ru5Si3", "fit": 1}, "method": "One abrupt interface between two stoichiometric slabs in vacuum, at 0 K, with the film strained to the substrate. Indices are on the axes of each space group's standard setting. Each crystal was relaxed beforehand in r²SCAN+rVV10 in VASP. The learned potential PET-MAD ranked its faces and endings, and with D3 chose the arrangement, and but for magnetic metals and some other magnets set the film's thinning and inner displacements and each slab's far face, which DFT holds as they are. r²SCAN+rVV10 in our DFT code (PAW, 480 eV, dipole correction) relaxed up to 6 Å on each side of the interface, and the same atoms of each slab alone, for up to three pairs of endings. The values are those of the pair with the highest work of separation less the cost of its two cuts, which is the potential's less what the bare slabs gain in DFT.", "check_against_measurements": {"summary": "The works were compared with published values for 30 pairs. The 6 pairs of solid elements, whose values rest on estimated surface energies, were 0.27 J/m² off (root mean square), but the 24 of a metal on a carbide, nitride or boride, mostly measured as liquid drops and then raised by 28% (the median by which the solid metals' calculated surface energies exceed their liquids' measured surface tensions), were 1.3 J/m² too high on average, and their differences hardly beat predicting none (1.15 against 1.26 J/m²). The work functions of 41 faces, nearly all of elements, were 0.31 eV off, and 0.11 eV too low on average. Works between other compounds, and the distance, are unchecked. About a fifth of the library was added after this comparison: most of its magnets, ordered alloys and semimetals, every crystal of over 24 atoms, and those with Pr, Nd or a noble gas.", "properties": {"work of separation": {"bar": "missed, with an error in a change of 1.18 J/m², against a bar of 0.45 and 1.44 for predicting no change", "least_change_taken_as_resolved": "1.45 J/m²"}, "contact potential": {"bar": "missed, with an error in a change of 0.41 eV, against a bar of 0.30 and 0.82 for predicting no change", "least_change_taken_as_resolved": "0.45 eV"}}}, "warnings": ["Nothing tests how far the two crystals would react in time, or whether this interface could be grown. Other faces, endings or oxygen contents can give very different values."], "substrate": {"formula": "WC", "space_group": "P-6m2", "lattice_lengths_A": [2.905, 2.905, 2.833], "face": "(10-11)", "cells_in_the_ending": 1, "outer_planes_before_relaxing": "W, C at 0.3 Å, W at 1.9 Å, C at 2.2 Å", "on_the_relaxed_bare_face": "each element's outermost atom lies at a depth of 0.0 Å for W and 0.2 Å for C", "bare_work_function_eV": 4.21}, "film": {"formula": "Ru5Si3", "space_group": "Pbam", "lattice_lengths_A": [5.232, 9.775, 4.016], "face": "(110)", "cells_in_the_ending": 1, "outer_planes_before_relaxing": "Ru₂, RuSi₂ at 0.4 Å, Ru at 0.6 Å, RuSi at 1.5 Å", "on_the_relaxed_bare_face": "each element's outermost atom lies at a depth of 0.0 Å for Ru and 0.2 Å for Si", "note": "The lattice lengths are the unstrained crystal's, and the bare levels the strained film's.", "bare_work_function_eV": 4.74}, "fit": "1 cell of Ru₅Si₃(110) on 4 of WC(10-11), with [001] along [11-2-3], in 44.0 Å² and 104 atoms; the film is strained by +1.1% and −2.2% in the plane and +0.7% along its normal", "values": {"work_of_separation_J_per_m2": 5.16, "shortest_distance_across_A": 1.98, "contact_potential_eV": 0.53}, "standard_errors": {"work_of_separation_J_per_m2": 0.14, "contact_potential_eV": 0.05, "shortest_distance_across_A": 0.04}, "definitions": {"work_of_separation_J_per_m2": "The energy to part the interface into two relaxed slabs, with the film still strained.", "shortest_distance_across_A": "The shortest distance between an atom of the substrate and one of the film.", "contact_potential_eV": "The film's work function less the substrate's, on the bare faces that join.", "standard_errors": "Rough allowances for tied endings, a field in a slab, charge in r²SCAN's bands or a semimetal's gap on the k-mesh. They aren't statistical, and leave out the method's own error."}, "search": ["the learned potential PET-MAD, with D3's dispersion, relaxed 48 placings of 3 pairs of endings, and has a work of separation of 5.15 J/m² for this one", "WC ends, before relaxing and in one cell of its face, in W, C at 0.3 Å, W at 1.9 Å, C at 2.2 Å", "Ru₅Si₃ ends, before relaxing and in one cell of its face, in Ru₂, RuSi₂ at 0.4 Å, Ru at 0.6 Å, RuSi at 1.5 Å"], "other_endings": ["in the same DFT with Ru₅Si₃ ending in Ru, Ru₂Si₂ at 0.5 Å, Ru at 1.1 Å, RuSi at 1.7 Å, which ranks 0.10 J/m² behind: contact potential +0.52 eV and work of separation 5.17 J/m², with a bare work function of 4.73 eV for Ru₅Si₃ and Ru–C nearest across (its joined cell's furthest atom, of Si, moved 0.61 Å)", "in the same DFT with Ru₅Si₃ ending in RuSi, Ru at 0.7 Å, Ru₂Si₂ at 1.2 Å, Ru at 1.8 Å, which ranks 0.26 J/m² behind: contact potential +0.63 eV and work of separation 4.88 J/m², with a bare work function of 4.85 eV for Ru₅Si₃ and Si–C nearest across (its joined cell's furthest atom, of Ru, moved 0.53 Å)", "another pair of endings ties with the first, in this ranking or in the potential's alone, so its values could have come first"], "bonding": "shortest distance across 1.98 Å (Si–C, the film's atom first); contacts within 1.17 times their covalent radii and 0.7 Å of both atoms' shortest: Si–C 2.3 per nm² at 1.98 Å, Ru–C 6.8 per nm² at 2.11–2.18 Å, Ru–W 18.2 per nm² at 2.58–3.12 Å, Si–W 9.1 per nm² at 2.58–2.81 Å", "structure": {"cell_A": [[-1.452, 3.789, 0.0], [-10.167, -3.789, 0.0], [0.0, 0.0, 40.32]], "symbols": "C W C W C W C W C W C W C W C W C W C W C W C W C W C W C W C W C W C W C W C W C W C W C W C W C W C W C W C W Si Ru Ru Si Ru Ru Si Ru Ru Si Ru Ru Si Si Ru Ru Si Ru Ru Si Ru Ru Si Ru Ru Si Ru Ru Si Si Ru Ru Si Ru Ru Si Ru Ru Si Ru Ru Si Ru Ru Si Si Ru Ru", "substrate_atoms": 56, "positions_from_the_learned_potential_A": [[-4.36, -0.84, 7.14], [-7.26, 1.4, 7.43], [-5.81, 0.86, 8.98], [-4.36, -0.77, 9.27], [-5.81, -1.28, 10.88], [-5.81, 0.9, 11.18], [-7.26, 0.39, 12.76], [-5.81, -1.22, 13.07], [-5.8, 2.06, 14.66], [-7.25, 0.44, 14.95], [-5.79, -0.07, 16.55], [-5.8, 2.1, 16.87], [-7.26, 1.55, 18.37], [-8.79, 0.04, 18.62], [-2.91, 2.94, 7.14], [-4.36, 1.4, 7.43], [-2.91, 0.86, 8.98], [-2.91, 3.02, 9.27], [-4.36, 2.51, 10.88], [-2.9, 0.9, 11.18], [-4.36, 0.39, 12.76], [-4.36, 2.57, 13.07], [-2.91, 2.05, 14.68], [-4.35, 0.44, 14.98], [-2.91, -0.06, 16.6], [-2.91, 2.1, 16.92], [-4.4, 1.6, 18.45], [-5.81, -0.11, 18.74], [-10.17, -0.84, 7.14], [-1.45, 1.4, 7.43], [-10.17, -2.93, 8.98], [-10.17, -0.77, 9.27], [-1.45, 2.51, 10.88], [-10.17, -2.89, 11.18], [-1.45, 0.39, 12.76], [-1.45, 2.57, 13.07], [-10.18, -1.74, 14.64], [-1.46, 0.44, 14.98], [-1.46, 3.7, 16.53], [-10.18, -1.69, 16.85], [-1.4, 1.56, 18.47], [-2.89, 0.03, 18.88], [-7.26, -0.84, 7.14], [-8.71, -2.39, 7.43], [-8.72, 0.86, 8.98], [-7.26, -0.77, 9.27], [-8.72, -1.28, 10.88], [-8.71, 0.9, 11.18], [-10.17, 0.39, 12.76], [-8.71, -1.22, 13.07], [-7.26, -1.73, 14.63], [-10.18, 0.44, 14.95], [-8.72, -0.06, 16.48], [-7.26, -1.67, 16.81], [-8.7, -2.14, 18.36], [-1.44, 3.7, 18.71], [-9.26, -1.92, 33.18], [-1.38, 1.02, 32.93], [-8.36, 0.58, 32.75], [-3.63, 0.18, 32.05], [-5.75, 1.56, 32.07], [-10.77, -0.32, 32.02], [-6.38, -0.85, 32.25], [-3.12, 2.53, 31.68], [-8.37, -1.59, 31.04], [-0.62, 1.3, 30.78], [-7.57, 0.87, 30.19], [-5.22, -0.41, 30.12], [-9.72, 0.07, 29.8], [-4.64, 1.96, 29.88], [-2.72, 0.52, 29.58], [-1.73, 3.05, 29.53], [-7.11, -1.12, 28.74], [-9.5, -2.01, 28.57], [-6.09, 1.41, 28.09], [-1.43, 1.01, 27.56], [-3.52, 2.38, 27.55], [-8.61, 0.48, 27.55], [-4.16, -0.03, 27.53], [-11.12, -0.43, 27.01], [-6.26, -0.8, 26.51], [-8.65, -1.71, 26.33], [-5.33, 1.73, 25.55], [-2.92, 0.45, 25.49], [-7.47, 0.91, 25.27], [-2.42, 2.81, 25.22], [-10.59, -2.39, 24.95], [-9.64, 0.11, 24.94], [-4.8, -0.24, 24.1], [-7.28, -1.18, 24.05], [-3.86, 2.22, 23.42], [-9.36, -1.94, 22.92], [-1.32, 3.27, 22.92], [-6.35, 1.32, 23.05], [-2.05, 0.75, 22.75], [-8.82, 0.4, 22.49], [-4.18, -0.12, 21.55], [-6.54, -0.77, 21.86], [-3.0, 2.56, 20.91], [-0.82, 1.34, 20.74], [-5.02, 1.71, 20.38], [-10.31, -0.17, 20.86], [-8.33, -1.64, 20.46], [-7.27, 1.22, 20.47]], "relaxed_positions_A": [[-4.36, -0.84, 7.14], [-7.26, 1.4, 7.43], [-5.81, 0.86, 8.98], [-4.36, -0.77, 9.27], [-5.81, -1.28, 10.88], [-5.81, 0.9, 11.18], [-7.26, 0.39, 12.76], [-5.81, -1.22, 13.07], [-5.8, 2.06, 14.65], [-7.26, 0.45, 14.94], [-5.8, -0.08, 16.53], [-5.8, 2.09, 16.83], [-7.24, 1.56, 18.38], [-8.76, 0.06, 18.63], [-2.91, 2.94, 7.14], [-4.36, 1.4, 7.43], [-2.91, 0.86, 8.98], [-2.91, 3.02, 9.27], [-4.36, 2.51, 10.88], [-2.9, 0.9, 11.18], [-4.36, 0.39, 12.76], [-4.36, 2.57, 13.07], [-2.91, 2.06, 14.66], [-4.35, 0.44, 14.96], [-2.91, -0.06, 16.56], [-2.92, 2.12, 16.88], [-4.4, 1.61, 18.4], [-5.81, -0.09, 18.69], [-10.17, -0.84, 7.14], [-1.45, 1.4, 7.43], [-10.17, -2.93, 8.98], [-10.17, -0.77, 9.27], [-1.45, 2.51, 10.88], [-10.17, -2.89, 11.18], [-1.45, 0.39, 12.76], [-1.45, 2.57, 13.07], [-10.17, -1.73, 14.64], [-1.46, 0.45, 14.96], [-1.46, 3.74, 16.53], [-10.17, -1.67, 16.82], [-1.43, 1.61, 18.45], [-2.9, 0.03, 18.76], [-7.26, -0.84, 7.14], [-8.71, -2.39, 7.43], [-8.72, 0.86, 8.98], [-7.26, -0.77, 9.27], [-8.72, -1.28, 10.88], [-8.71, 0.9, 11.18], [-10.17, 0.39, 12.76], [-8.71, -1.22, 13.07], [-7.26, -1.73, 14.63], [-10.17, 0.45, 14.94], [-8.72, -0.05, 16.5], [-7.26, -1.66, 16.81], [-8.71, -2.12, 18.38], [-1.42, 3.81, 18.68], [-9.27, -2.01, 33.3], [-1.39, 0.92, 33.04], [-8.37, 0.49, 32.86], [-3.65, 0.09, 32.17], [-5.77, 1.47, 32.18], [-10.78, -0.41, 32.13], [-6.39, -0.94, 32.36], [-3.13, 2.44, 31.8], [-8.39, -1.68, 31.16], [-0.63, 1.21, 30.89], [-7.58, 0.78, 30.3], [-5.23, -0.5, 30.24], [-9.73, -0.02, 29.91], [-4.65, 1.87, 29.99], [-2.73, 0.43, 29.7], [-1.75, 2.96, 29.65], [-7.13, -1.21, 28.86], [-9.51, -2.1, 28.68], [-6.1, 1.32, 28.21], [-1.45, 0.91, 27.68], [-3.54, 2.29, 27.67], [-8.62, 0.39, 27.67], [-4.18, -0.12, 27.65], [-11.14, -0.52, 27.13], [-6.28, -0.89, 26.62], [-8.66, -1.8, 26.44], [-5.34, 1.64, 25.66], [-2.93, 0.36, 25.61], [-7.49, 0.82, 25.38], [-2.45, 2.7, 25.35], [-10.6, -2.53, 25.09], [-9.66, 0.01, 25.04], [-4.79, -0.29, 24.16], [-7.3, -1.28, 24.16], [-3.9, 2.19, 23.46], [-9.33, -2.06, 23.1], [-1.25, 3.06, 23.12], [-6.4, 1.26, 23.15], [-2.04, 0.73, 22.93], [-8.84, 0.3, 22.55], [-4.4, -0.14, 21.47], [-6.64, -0.92, 21.93], [-3.05, 2.92, 21.06], [-1.15, 1.53, 20.54], [-4.89, 1.8, 20.3], [-10.35, -0.23, 20.94], [-8.4, -1.78, 20.45], [-7.16, 1.13, 20.52]], "largest_force_eV_per_A": 0.063}, "run_times": ["structure search with the learned potential PET-MAD and D3 (104 atoms): 173 s on 16 vCPUs (Intel Xeon).", "r²SCAN+rVV10 relaxation of a slab in our DFT code, 7 runs (48 to 104 atoms): 70 to 1,538 s each on 16 vCPUs (AMD EPYC, Intel Xeon).", "r²SCAN+rVV10 single point of a slab in our DFT code, 7 runs (48 to 104 atoms): 50 to 578 s each on 16 vCPUs (Intel Xeon)."]}